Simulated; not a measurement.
{"material": "amorphous Ca₂La₂O₅ on Si", "family": "amorphous insulators on silicon, germanium and other cubic channels", "design": {"channel": "Si", "host": "La", "guest": "Ca", "share": 0.5, "nitrogen": 0}, "what": "one periodic stack of amorphous Ca₂La₂O₅ and Si(001), with two interfaces", "formula": "Ca24La24O76Si88", "method": "A stack is periodic, with two abrupt interfaces on Si(001), and has no native oxide, interlayer, hydrogen or fixed charge. The insulator has just enough extra anions to take the electrons of the faces' cut bonds. The insulator was melted and quenched between the faces by the learned potential PET-MAD, with every mass set to 25 u, under restraints that keep the channel whole, its back bonds free of anions, the anions apart and the film unpolarised. Then r²SCAN relaxed it for up to about eight steps at one k-point, with the channel's inner planes held, and lined up the two sides by the potentials at their atoms. The insulator's edges are medians over 6 cells of the glass alone, which PET-MAD quenched and r²SCAN relaxed. They are from PBE0 with 1/ε∞ of exact exchange, in one snapshot of PET-MAD's zero-point and 300 K vibrations. The channel's edges are HSE06's at r²SCAN's lattice, with the valence edge raised as spin–orbit coupling raises r²SCAN's. The code is our DFT code, but for the channel's lattice and spin–orbit shift and the glass's ε∞, which are VASP's.", "check_against_measurements": {"summary": "This method failed its check, against internal photoemission from one group on 12 channels and photoemission from seven groups on silicon. Between channels, a change in the insulator's conduction edge over the channel's valence edge was 0.68 eV off (root mean square), where 0.5 was allowed and predicting no change gives 0.70. A change of insulator was 0.69 eV off for electrons, against 0.64, and 0.87 for holes, against 0.92. Without silica, both were about twice as far off as predicting no change. Against internal photoemission, the conduction edges of insulators other than silica lay 0.5 eV too low on silicon, on average, and 0.5 eV too high on germanium. Barriers for holes were 0.7 eV too high on average, and Al₂O₃'s and HfO₂'s on silicon 0.9 to 2.3 eV too high. Nine of the alloy channels weren't compared, SiGe among them. The channel's gap, which the barrier for electrons subtracts, is unchecked, as are the density, the permittivity and the bonds.", "properties": {}}, "caveats": ["The potential feels no long-range field, and it sets where the ions near the interface end up, and so the interface's dipole. Melting eight pairs again in r²SCAN moved their mean barriers by up to 0.7 eV, and the standard errors leave that out.", "A stack has a gap if r²SCAN gives it over 0.3 eV at its one k-point. The others are averaged in, and the mean is unsound if they are the majority.", "By our own rule, a cell is partly crystallised if its cations' strongest Bragg peak is over half a perfect crystal's. Glassy ones have 0.15 to 0.4 of it, and some lie between.", "The hybrid's gaps of these glasses can miss those of real films by about 2 eV either way. Silica's is 9.9 eV against a measured 8.9 (Afanas'ev and Stesmans, 2000)."], "against_photoemission": "This very pair wasn't compared. In the check's AlLaO₃ on Si, the insulator's conduction edge over the channel's valence edge is within 0.1 eV of one group's measured value, and the barrier for holes is 0.36 eV above what follows from that group's gap of the insulator. In the check's LaLuO₃ on Si, the insulator's conduction edge over the channel's valence edge is 0.12 eV below one group's measured value, and the barrier for holes is 0.21 eV above what follows from that group's gap of the insulator. In the check's LaScO₃ on Si, the insulator's conduction edge over the channel's valence edge is 0.18 eV below one group's measured value, and the barrier for holes is within 0.1 eV of what follows from that group's gap of the insulator. This design may miss by another amount.", "this_stack": {"electron_barrier_ev": 1.529, "hole_barrier_ev": 2.409, "r2scan_gap_at_one_k_point_ev": 1.13}, "mean_of_all_stacks": {"electron_barrier_ev": 1.718, "hole_barrier_ev": 2.22, "percent_with_a_gap": 100.0}, "partly_crystallised": false, "strongest_bragg_peak_of_the_cations": 0.289, "mean_atom_of_the_channel_faces": {"bonds_to_insulator_anions": 2.0, "bonds_to_insulator_cations": 0.0, "bonds_along_the_face": 0.0, "share_with_under_four_bonds": 0.0}, "largest_force_left_ev_angstrom": 0.1, "quench_ps": 14.1, "structure_from_learned_potential": {"lattice_angstrom": [[10.88, 0.0, 0.0], [0.0, 10.88, 0.0], [0.0, 0.0, 33.414]], "sites_fractional": [["Si", 0.9826, 0.9915, 0.4081], ["Si", 0.2817, 0.2775, 0.4097], ["Si", 0.0274, 0.5366, 0.4108], ["Si", 0.2442, 0.7385, 0.4011], ["Si", 0.5302, 0.0305, 0.4158], ["Si", 0.7413, 0.2352, 0.4077], ["Si", 0.4912, 0.4905, 0.4027], ["Si", 0.7759, 0.7772, 0.4106], ["Si", 0.1269, 0.3796, 0.3702], ["Si", 0.3845, 0.1282, 0.3705], ["Si", 0.1247, 0.8823, 0.3667], ["Si", 0.3796, 0.6256, 0.3622], ["Si", 0.6307, 0.3727, 0.3659], ["Si", 0.8741, 0.1246, 0.3657], ["Si", 0.6275, 0.8825, 0.3713], ["Si", 0.8798, 0.6327, 0.3688], ["Si", 0.0026, 0.2532, 0.3273], ["Si", 0.2552, 0.0057, 0.3275], ["Si", 0.0021, 0.7538, 0.3257], ["Si", 0.2488, 0.4986, 0.3251], ["Si", 0.502, 0.2502, 0.3258], ["Si", 0.7487, 0.9995, 0.3259], ["Si", 0.5068, 0.7574, 0.3264], ["Si", 0.7548, 0.5036, 0.327], ["Si", 0.125, 0.125, 0.2849], ["Si", 0.375, 0.375, 0.2849], ["Si", 0.125, 0.625, 0.2849], ["Si", 0.375, 0.875, 0.2849], ["Si", 0.625, 0.125, 0.2849], ["Si", 0.875, 0.375, 0.2849], ["Si", 0.625, 0.625, 0.2849], ["Si", 0.875, 0.875, 0.2849], ["Si", 0.0, 0.0, 0.2442], ["Si", 0.25, 0.25, 0.2442], ["Si", 0.0, 0.5, 0.2442], ["Si", 0.25, 0.75, 0.2442], ["Si", 0.5, 0.0, 0.2442], ["Si", 0.75, 0.25, 0.2442], ["Si", 0.5, 0.5, 0.2442], ["Si", 0.75, 0.75, 0.2442], ["Si", 0.125, 0.375, 0.2035], ["Si", 0.375, 0.125, 0.2035], ["Si", 0.125, 0.875, 0.2035], ["Si", 0.375, 0.625, 0.2035], ["Si", 0.625, 0.375, 0.2035], ["Si", 0.875, 0.125, 0.2035], ["Si", 0.625, 0.875, 0.2035], ["Si", 0.875, 0.625, 0.2035], ["Si", 0.0, 0.25, 0.1628], ["Si", 0.25, 0.0, 0.1628], ["Si", 0.0, 0.75, 0.1628], ["Si", 0.25, 0.5, 0.1628], ["Si", 0.5, 0.25, 0.1628], ["Si", 0.75, 0.0, 0.1628], ["Si", 0.5, 0.75, 0.1628], ["Si", 0.75, 0.5, 0.1628], ["Si", 0.125, 0.125, 0.1221], ["Si", 0.375, 0.375, 0.1221], ["Si", 0.125, 0.625, 0.1221], ["Si", 0.375, 0.875, 0.1221], ["Si", 0.625, 0.125, 0.1221], ["Si", 0.875, 0.375, 0.1221], ["Si", 0.625, 0.625, 0.1221], ["Si", 0.875, 0.875, 0.1221], ["Si", 0.0029, 0.9998, 0.0826], ["Si", 0.2544, 0.2432, 0.0812], ["Si", 0.0065, 0.4959, 0.0819], ["Si", 0.2491, 0.7487, 0.0807], ["Si", 0.5064, 0.9964, 0.08], ["Si", 0.7447, 0.2512, 0.0815], ["Si", 0.4983, 0.5028, 0.0805], ["Si", 0.7493, 0.7491, 0.0797], ["Si", 0.1266, 0.3643, 0.0411], ["Si", 0.3875, 0.1261, 0.0395], ["Si", 0.1316, 0.8831, 0.0407], ["Si", 0.3684, 0.621, 0.0383], ["Si", 0.6223, 0.3784, 0.0394], ["Si", 0.871, 0.1197, 0.0439], ["Si", 0.6226, 0.8689, 0.0355], ["Si", 0.8871, 0.6254, 0.0421], ["Si", 0.9742, 0.259, 0.0032], ["Si", 0.276, 0.9922, 0.999], ["Si", 0.9964, 0.7656, 0.0016], ["Si", 0.2638, 0.4682, 0.9989], ["Si", 0.4873, 0.2681, 0.9957], ["Si", 0.7787, 0.9778, 0.0001], ["Si", 0.4668, 0.7653, 0.9963], ["Si", 0.7774, 0.4846, 0.0046], ["Ca", 0.4593, 0.9233, 0.7619], ["O", 0.6597, 0.3239, 0.6662], ["O", 0.8554, 0.6485, 0.8798], ["O", 0.4858, 0.1043, 0.8558], ["O", 0.228, 0.5902, 0.7817], ["La", 0.6105, 0.0274, 0.9041], ["O", 0.9787, 0.9822, 0.8781], ["La", 0.7203, 0.7246, 0.7399], ["O", 0.0238, 0.334, 0.6846], ["O", 0.6389, 0.1355, 0.4272], ["La", 0.856, 0.4292, 0.6567], ["Ca", 0.7443, 0.9851, 0.5866], ["O", 0.8255, 0.0735, 0.5289], ["La", 0.1918, 0.4302, 0.8297], ["La", 0.2401, 0.9958, 0.4792], ["O", 0.9209, 0.3825, 0.8888], ["Ca", 0.6705, 0.4076, 0.5672], ["O", 0.4849, 0.9898, 0.4601], ["O", 0.2737, 0.9587, 0.7937], ["O", 0.1625, 0.6395, 0.5635], ["O", 0.0451, 0.33, 0.5244], ["O", 0.5693, 0.5723, 0.7121], ["O", 0.0335, 0.0591, 0.4479], ["O", 0.0056, 0.4164, 0.7957], ["O", 0.4887, 0.7039, 0.9528], ["O", 0.08, 0.841, 0.5021], ["O", 0.583, 0.5721, 0.6068], ["Ca", 0.267, 0.7085, 0.9269], ["La", 0.6804, 0.1215, 0.6762], ["Ca", 0.0123, 0.5606, 0.9149], ["La", 0.3368, 0.2098, 0.7441], ["O", 0.5277, 0.1064, 0.7349], ["O", 0.9126, 0.8455, 0.5728], ["Ca", 0.2474, 0.7761, 0.6684], ["La", 0.2116, 0.6672, 0.4945], ["O", 0.9086, 0.8088, 0.7207], ["Ca", 0.3307, 0.1961, 0.583], ["O", 0.0579, 0.7426, 0.9576], ["O", 0.3709, 0.8121, 0.6116], ["La", 0.0501, 0.1147, 0.6654], ["O", 0.5495, 0.2195, 0.9549], ["Ca", 0.438, 0.412, 0.4873], ["O", 0.7918, 0.1927, 0.7263], ["La", 0.8658, 0.876, 0.5039], ["O", 0.1009, 0.6363, 0.686], ["Ca", 0.5325, 0.3038, 0.8418], ["O", 0.8817, 0.8842, 0.4235], ["O", 0.6436, 0.448, 0.8803], ["La", 0.0198, 0.98, 0.9389], ["Ca", 0.7467, 0.4906, 0.4693], ["O", 0.3638, 0.8744, 0.985], ["La", 0.5269, 0.7341, 0.6558], ["O", 0.4115, 0.7947, 0.7135], ["Ca", 0.9785, 0.2644, 0.7495], ["La", 0.2831, 0.0507, 0.8555], ["O", 0.7076, 0.8419, 0.6395], ["Ca", 0.2133, 0.7523, 0.8282], ["O", 0.6772, 0.8453, 0.883], ["O", 0.7309, 0.7303, 0.4542], ["O", 0.9816, 0.4992, 0.4552], ["O", 0.884, 0.8674, 0.9908], ["Ca", 0.5197, 0.75, 0.4801], ["La", 0.7543, 0.3149, 0.9247], ["O", 0.1425, 0.6353, 0.4195], ["O", 0.2407, 0.2326, 0.4539], ["La", 0.975, 0.5121, 0.5542], ["Ca", 0.9615, 0.1836, 0.8582], ["O", 0.8941, 0.599, 0.6171], ["Ca", 0.7324, 0.6964, 0.5786], ["O", 0.6689, 0.8977, 0.7809], ["O", 0.137, 0.1291, 0.7302], ["O", 0.366, 0.3586, 0.9845], ["O", 0.8709, 0.3521, 0.5881], ["O", 0.2694, 0.865, 0.8852], ["Ca", 0.4924, 0.437, 0.6535], ["O", 0.0332, 0.7891, 0.8009], ["O", 0.1996, 0.0646, 0.5446], ["La", 0.8547, 0.8231, 0.8384], ["O", 0.18, 0.5943, 0.8752], ["Ca", 0.3703, 0.5942, 0.5822], ["O", 0.3478, 0.5935, 0.6571], ["O", 0.3551, 0.3093, 0.8035], ["O", 0.1946, 0.4988, 0.9573], ["O", 0.6498, 0.8414, 0.5366], ["La", 0.7175, 0.1107, 0.7872], ["Ca", 0.0217, 0.2807, 0.4604], ["La", 0.9302, 0.7816, 0.6518], ["O", 0.7397, 0.1708, 0.8736], ["O", 0.1044, 0.9087, 0.6427], ["O", 0.8529, 0.0978, 0.6348], ["O", 0.311, 0.79, 0.4411], ["Ca", 0.6349, 0.1387, 0.5067], ["O", 0.8737, 0.3697, 0.992], ["Ca", 0.469, 0.9111, 0.5616], ["O", 0.0101, 0.2029, 0.9596], ["La", 0.9883, 0.1821, 0.5649], ["La", 0.0202, 0.6222, 0.7509], ["O", 0.3258, 0.8427, 0.5201], ["La", 0.6577, 0.6501, 0.9085], ["La", 0.8184, 0.4702, 0.8311], ["O", 0.7833, 0.5533, 0.5322], ["O", 0.6808, 0.331, 0.7964], ["O", 0.338, 0.374, 0.7022], ["Ca", 0.0677, 0.9668, 0.7682], ["O", 0.6076, 0.3392, 0.5092], ["O", 0.9292, 0.1051, 0.7962], ["La", 0.1506, 0.8614, 0.5723], ["O", 0.5482, 0.5437, 0.4439], ["O", 0.357, 0.3885, 0.6029], ["Ca", 0.6738, 0.4004, 0.733], ["O", 0.771, 0.0419, 0.9566], ["La", 0.1967, 0.4336, 0.6527], ["Ca", 0.199, 0.2704, 0.9382], ["O", 0.7401, 0.531, 0.9604], ["O", 0.2235, 0.06, 0.9593], ["O", 0.3979, 0.5904, 0.5137], ["O", 0.3848, 0.3888, 0.4194], ["O", 0.1493, 0.2189, 0.618], ["O", 0.5391, 0.1008, 0.5713], ["O", 0.8349, 0.5276, 0.7198], ["Ca", 0.3657, 0.5811, 0.7289], ["O", 0.8014, 0.6519, 0.796], ["O", 0.8129, 0.2986, 0.4442], ["O", 0.1681, 0.2327, 0.8745]]}, "structure_after_r2scan": {"lattice_angstrom": [[10.88, 0.0, 0.0], [0.0, 10.88, 0.0], [0.0, 0.0, 33.414]], "sites_fractional": [["Si", 0.9759, 0.9902, 0.4069], ["Si", 0.274, 0.2763, 0.4086], ["Si", 0.023, 0.5328, 0.4088], ["Si", 0.239, 0.7378, 0.4004], ["Si", 0.5219, 0.0299, 0.413], ["Si", 0.7351, 0.2332, 0.4065], ["Si", 0.4846, 0.49, 0.4022], ["Si", 0.7695, 0.7763, 0.4091], ["Si", 0.1225, 0.3779, 0.3688], ["Si", 0.3784, 0.1286, 0.3693], ["Si", 0.121, 0.8823, 0.3663], ["Si", 0.3767, 0.6272, 0.3618], ["Si", 0.6267, 0.3741, 0.3656], ["Si", 0.8699, 0.1244, 0.3647], ["Si", 0.6228, 0.8817, 0.3701], ["Si", 0.8753, 0.632, 0.3683], ["Si", 0.0003, 0.2511, 0.3265], ["Si", 0.2527, 0.0039, 0.3268], ["Si", 0.0002, 0.7521, 0.3255], ["Si", 0.2476, 0.4975, 0.3249], ["Si", 0.5, 0.2498, 0.3255], ["Si", 0.7466, 0.998, 0.3252], ["Si", 0.5051, 0.7559, 0.3256], ["Si", 0.753, 0.5025, 0.3266], ["Si", 0.125, 0.125, 0.2849], ["Si", 0.375, 0.375, 0.2849], ["Si", 0.125, 0.625, 0.2849], ["Si", 0.375, 0.875, 0.2849], ["Si", 0.625, 0.125, 0.2849], ["Si", 0.875, 0.375, 0.2849], ["Si", 0.625, 0.625, 0.2849], ["Si", 0.875, 0.875, 0.2849], ["Si", 0.0, 0.0, 0.2442], ["Si", 0.25, 0.25, 0.2442], ["Si", 0.0, 0.5, 0.2442], ["Si", 0.25, 0.75, 0.2442], ["Si", 0.5, 0.0, 0.2442], ["Si", 0.75, 0.25, 0.2442], ["Si", 0.5, 0.5, 0.2442], ["Si", 0.75, 0.75, 0.2442], ["Si", 0.125, 0.375, 0.2035], ["Si", 0.375, 0.125, 0.2035], ["Si", 0.125, 0.875, 0.2035], ["Si", 0.375, 0.625, 0.2035], ["Si", 0.625, 0.375, 0.2035], ["Si", 0.875, 0.125, 0.2035], ["Si", 0.625, 0.875, 0.2035], ["Si", 0.875, 0.625, 0.2035], ["Si", 0.0, 0.25, 0.1628], ["Si", 0.25, 0.0, 0.1628], ["Si", 0.0, 0.75, 0.1628], ["Si", 0.25, 0.5, 0.1628], ["Si", 0.5, 0.25, 0.1628], ["Si", 0.75, 0.0, 0.1628], ["Si", 0.5, 0.75, 0.1628], ["Si", 0.75, 0.5, 0.1628], ["Si", 0.125, 0.125, 0.1221], ["Si", 0.375, 0.375, 0.1221], ["Si", 0.125, 0.625, 0.1221], ["Si", 0.375, 0.875, 0.1221], ["Si", 0.625, 0.125, 0.1221], ["Si", 0.875, 0.375, 0.1221], ["Si", 0.625, 0.625, 0.1221], ["Si", 0.875, 0.875, 0.1221], ["Si", 0.0028, 0.9994, 0.0827], ["Si", 0.2536, 0.2443, 0.0819], ["Si", 0.0052, 0.497, 0.0818], ["Si", 0.2472, 0.75, 0.0807], ["Si", 0.5073, 0.995, 0.08], ["Si", 0.7433, 0.252, 0.0817], ["Si", 0.4984, 0.5019, 0.0801], ["Si", 0.7481, 0.7495, 0.08], ["Si", 0.123, 0.3613, 0.0417], ["Si", 0.3866, 0.127, 0.0411], ["Si", 0.1293, 0.884, 0.0398], ["Si", 0.3648, 0.6202, 0.0389], ["Si", 0.6221, 0.377, 0.0381], ["Si", 0.868, 0.1179, 0.0454], ["Si", 0.6236, 0.8671, 0.0348], ["Si", 0.8848, 0.6278, 0.042], ["Si", 0.9719, 0.2511, 0.0039], ["Si", 0.2777, 0.9949, 0.9996], ["Si", 0.9883, 0.7717, 0.0009], ["Si", 0.2585, 0.4668, 1.0], ["Si", 0.4802, 0.2669, 0.9955], ["Si", 0.7773, 0.9828, 0.9998], ["Si", 0.4617, 0.7631, 0.9966], ["Si", 0.7812, 0.4826, 0.0044], ["Ca", 0.4213, 0.9071, 0.7588], ["O", 0.6241, 0.3011, 0.6639], ["O", 0.8357, 0.6381, 0.88], ["O", 0.4781, 0.0878, 0.8557], ["O", 0.2015, 0.5756, 0.7883], ["La", 0.5942, 0.0161, 0.9084], ["O", 0.9536, 0.9632, 0.8743], ["La", 0.671, 0.6894, 0.7437], ["O", 0.9763, 0.3145, 0.6811], ["O", 0.632, 0.1328, 0.4248], ["La", 0.8101, 0.4266, 0.6599], ["Ca", 0.7032, 0.9851, 0.5827], ["O", 0.7968, 0.0673, 0.5274], ["La", 0.1595, 0.4174, 0.8336], ["La", 0.2221, 0.9883, 0.4802], ["O", 0.9013, 0.3705, 0.8888], ["Ca", 0.6445, 0.3893, 0.5672], ["O", 0.4722, 0.9899, 0.4569], ["O", 0.2473, 0.9744, 0.7928], ["O", 0.1309, 0.6312, 0.5619], ["O", 0.0171, 0.3274, 0.5254], ["O", 0.5329, 0.5462, 0.7097], ["O", 0.0282, 0.0603, 0.4459], ["O", 0.9809, 0.4021, 0.7975], ["O", 0.4746, 0.6993, 0.9529], ["O", 0.057, 0.8339, 0.5009], ["O", 0.5489, 0.5533, 0.6049], ["Ca", 0.246, 0.6886, 0.9287], ["La", 0.6355, 0.0994, 0.6783], ["Ca", 0.9799, 0.55, 0.9183], ["La", 0.2938, 0.1928, 0.7488], ["O", 0.4791, 0.093, 0.7337], ["O", 0.8762, 0.8338, 0.5707], ["Ca", 0.1996, 0.7491, 0.6685], ["La", 0.1844, 0.6597, 0.4932], ["O", 0.8453, 0.7422, 0.7119], ["Ca", 0.2997, 0.1791, 0.5818], ["O", 0.0488, 0.7334, 0.9579], ["O", 0.3255, 0.7997, 0.6119], ["La", 0.0117, 0.0991, 0.6667], ["O", 0.5304, 0.2185, 0.953], ["Ca", 0.4156, 0.4031, 0.4856], ["O", 0.7426, 0.1687, 0.7287], ["La", 0.8415, 0.8682, 0.5032], ["O", 0.1083, 0.5835, 0.6993], ["Ca", 0.5056, 0.294, 0.8477], ["O", 0.874, 0.8843, 0.4219], ["O", 0.6224, 0.4369, 0.8829], ["La", 0.0509, 0.9553, 0.9295], ["Ca", 0.7253, 0.4767, 0.4705], ["O", 0.3664, 0.8782, 0.9858], ["La", 0.4823, 0.7125, 0.6553], ["O", 0.3661, 0.7731, 0.7128], ["Ca", 0.9225, 0.2672, 0.7479], ["La", 0.2734, 0.0543, 0.855], ["O", 0.639, 0.8345, 0.627], ["Ca", 0.1702, 0.739, 0.8315], ["O", 0.6528, 0.8338, 0.8833], ["O", 0.7208, 0.7291, 0.4522], ["O", 0.9849, 0.4958, 0.4539], ["O", 0.8852, 0.8788, 0.9866], ["Ca", 0.4967, 0.7486, 0.4791], ["La", 0.7406, 0.3013, 0.9282], ["O", 0.1378, 0.6321, 0.4161], ["O", 0.2357, 0.2377, 0.4539], ["La", 0.9449, 0.5065, 0.5594], ["Ca", 0.9316, 0.1667, 0.8603], ["O", 0.8541, 0.5979, 0.6195], ["Ca", 0.6894, 0.6846, 0.5752], ["O", 0.6251, 0.8804, 0.7762], ["O", 0.093, 0.1226, 0.7315], ["O", 0.3617, 0.3603, 0.9853], ["O", 0.8443, 0.338, 0.5921], ["O", 0.2125, 0.865, 0.8902], ["Ca", 0.458, 0.417, 0.6526], ["O", 0.0024, 0.7821, 0.7967], ["O", 0.1645, 0.0585, 0.5429], ["La", 0.8266, 0.809, 0.8391], ["O", 0.1514, 0.5856, 0.878], ["Ca", 0.3342, 0.5703, 0.581], ["O", 0.3133, 0.5743, 0.6528], ["O", 0.3183, 0.2792, 0.8122], ["O", 0.1891, 0.4958, 0.9581], ["O", 0.6192, 0.8321, 0.5316], ["La", 0.676, 0.0914, 0.7911], ["Ca", 0.0136, 0.2806, 0.461], ["La", 0.8625, 0.8019, 0.6455], ["O", 0.7199, 0.1609, 0.8771], ["O", 0.0614, 0.8865, 0.6432], ["O", 0.8142, 0.0417, 0.6409], ["O", 0.2996, 0.7862, 0.4417], ["Ca", 0.6039, 0.1262, 0.5036], ["O", 0.8769, 0.3669, 0.9921], ["Ca", 0.4462, 0.8913, 0.5653], ["O", 0.0059, 0.1892, 0.9614], ["La", 0.9642, 0.1746, 0.5631], ["La", 0.9837, 0.6002, 0.753], ["O", 0.3041, 0.8373, 0.5214], ["La", 0.6405, 0.6364, 0.9096], ["La", 0.7889, 0.4493, 0.8313], ["O", 0.7583, 0.5392, 0.5327], ["O", 0.6395, 0.3118, 0.7992], ["O", 0.3067, 0.3518, 0.7032], ["Ca", 0.0401, 0.9764, 0.7759], ["O", 0.5873, 0.3296, 0.507], ["O", 0.8869, 0.1012, 0.7981], ["La", 0.1258, 0.8513, 0.5728], ["O", 0.5351, 0.5406, 0.4446], ["O", 0.3221, 0.3683, 0.6018], ["Ca", 0.6209, 0.3632, 0.7345], ["O", 0.7442, 0.0567, 0.9597], ["La", 0.1636, 0.4048, 0.6549], ["Ca", 0.1866, 0.2634, 0.9408], ["O", 0.7504, 0.5292, 0.9594], ["O", 0.2349, 0.0634, 0.9589], ["O", 0.3665, 0.5781, 0.5123], ["O", 0.3779, 0.3871, 0.4165], ["O", 0.1202, 0.1924, 0.6187], ["O", 0.5063, 0.0885, 0.5671], ["O", 0.8014, 0.4625, 0.7312], ["Ca", 0.3133, 0.5626, 0.7286], ["O", 0.7665, 0.6355, 0.7993], ["O", 0.8067, 0.297, 0.4429], ["O", 0.1427, 0.2048, 0.8791]]}, "definitions": "The barrier for holes is the channel's valence edge less the insulator's, and that for electrons is the insulator's conduction edge less the channel's. By our own rule, the glass's valence edge passes over one filled level for every 20 anions, which in oxides usually puts it 0.2 to 0.7 eV under the highest, and with nitrogen can put it further. Its conduction edge passes over up to as many empty levels that are spread over fewer than ten atoms.", "run_times": ["r²SCAN and HSE06 on the channel's crystal in our DFT code (8 atoms): 26 s on 16 vCPUs (Intel Xeon).", "melt, quench and vibrations of the glass with PET-MAD, 6 runs (99 atoms): 1,906 to 2,664 s each on 4 vCPUs (AMD EPYC).", "r²SCAN relaxation of the glass in our DFT code, 6 runs (99 atoms): 201 to 595 s each on 16 vCPUs (AMD EPYC).", "levels of the glass in our DFT code, once with HSE06 and twice with dielectric-dependent PBE0, 6 runs (99 atoms): 333 to 953 s each on 16 vCPUs (AMD EPYC, Intel Xeon).", "melt and quench of the insulator on the channel with PET-MAD, 10 runs (212 atoms): 420 to 1,772 s each on 16 vCPUs (AMD EPYC, Intel Xeon).", "r²SCAN relaxation of the stack in our DFT code, 10 runs (212 atoms): 165 to 870 s each on 16 vCPUs (AMD EPYC, Intel Xeon)."]}